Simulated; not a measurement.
{"formula": "Zn2SiO4", "space_group": "R-3", "property": "relaxed structure and ground state", "method": {"name": "PBE", "program": "dft", "in_general": "The crystal is relaxed with density functional theory in a plane-wave PAW code, using PBE, a GGA functional, with spin. DFT starts from a learned potential's guess (PET-MAD or PET-OMat) where that lies near the starting structure, and from the starting structure too where the guess goes far. A few collinear magnetic orders are tried wherever a moment survives, and the relaxation keeps the starting symmetry unless such an order lowers it. All this is at 0 K, for perfectly ordered crystals, without zero-point energy, spin–orbit coupling, a Hubbard U or long-range dispersion forces."}, "values": {"volume_Å3_per_atom": 12.89, "density_g_per_cm3": 4.1, "formation_energy_eV_per_atom": -2.032, "band_gap_eV": 2.78, "least_direct_gap_eV": 2.78, "magnetic_order": "none"}, "structure": {"cell": {"a": 14.125, "c": 9.403}, "sites": [["Zn", "18f", 0.0148, 0.2089, 0.0841], ["Zn", "18f", 0.0216, 0.2136, 0.4183], ["Si", "18f", 0.0141, 0.2102, 0.7505], ["O", "18f", 0.0026, 0.3208, 0.7484], ["O", "18f", 0.0757, 0.2055, 0.8966], ["O", "18f", 0.0802, 0.2063, 0.6073], ["O", "18f", 0.1038, 0.2152, 0.2491]], "relaxed_in": "PBE", "starting_structure": "a measured one from the Crystallography Open Database", "before_relaxation": {"space_group": "R-3", "cell": {"a": 13.948, "c": 9.315}, "sites": [["Zn", "18f", 0.0174, 0.2091, 0.0846], ["Zn", "18f", 0.0231, 0.215, 0.4186], ["Si", "18f", 0.0161, 0.2116, 0.7506], ["O", "18f", 0.0042, 0.322, 0.751], ["O", "18f", 0.0773, 0.2056, 0.8964], ["O", "18f", 0.0836, 0.2092, 0.6074], ["O", "18f", 0.106, 0.2164, 0.2505]]}}, "measured": ["Measured at an unlisted temperature: a = 13.948 Å and c = 9.315 Å (Klaska et al., Acta Crystallographica B, 1978; COD 9007627). The relaxed volume is 3.5% larger. In the measured cell, the relaxed fractional coordinates put every atom within 0.05 Å of its measured place."], "notes_on_the_results": {"notes": ["Relaxed Zn₂SiO₄: space group R-3, 42 atoms in the primitive cell, 12.89 Å³ per atom, 4.10 g/cm³", "Neighbours: Zn1 and Zn2 have 4 O at 1.96 to 2.01 Å [ZnO₄ tetrahedron, angles 104 to 118°]. Si has 4 O (1 at 1.64, 2 at 1.65 and 1 at 1.66 Å) [SiO₄ tetrahedron]. O1, O2, O3 and O4 have 1 Si at 1.64 to 1.66 Å and 2 Zn at 1.96 to 2.01 Å. The shortest Zn–Si distance is 3.13 Å and Zn–Zn 3.14 Å.", "Formation energy: −2.032 eV per atom, from hcp Zn (space group P6_3/mmc), Si (space group Fd-3m) and O₂ molecules.", "Magnetism: no moments survive from a start with parallel spins.", "Band gap (PBE): 2.78 eV, direct, at Γ."]}, "run_times": {"this_calculation": ["The learned potential PET-MAD, first guess at the structure, which DFT may not use (42 atoms): 16 s on 4 vCPUs (AMD EPYC).", "PBE single point, 2 runs (42 atoms): 6 s (3×3×3 k-mesh, spin-polarised) and 9 s (80 k-points) on 16 vCPUs (AMD EPYC).", "PBE relaxation (42 atoms, 3×3×3 k-mesh, 6 steps): 7 s on 16 vCPUs (AMD EPYC).", "PBE single point with band energies (42 atoms, 3×3×3 k-mesh, bands at 47 k-points): 20 s on 16 vCPUs (AMD EPYC).", "PBE single point with band energies (42 atoms, 3×3×3 k-mesh, bands at 3 k-points): 11 s on 4 vCPUs (AMD EPYC).", "Together these used 13 vCPU-minutes."]}}